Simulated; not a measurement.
{"series": "A free film of monoclinic (P2₁/c) HfO2 with (001) faces, 4 layers of cations thick, bare", "what_changes": "the strain", "about": "These values are gathered from the members' own records, and the series may have further members that aren't given here. A pair of members is compared in the methods that have both. The methods disagree on it if two put it in opposite orders, each by more than any stated margin, and it's otherwise too close to tell if one is within that margin. Signs are counted likewise. A percentage is null where the mean size is within the margin. Agreement between methods doesn't show that they're right.", "quantities": [{"quantity": "the film's energy over the compound's usual crystal, in meV per cation", "methods_and_checks": ["Single points, in VASP unless another code is named, on r²SCAN+rVV10 structures that the learned potential PET-MAD searched, at 0 K with static nuclei. One-shot HSE06 is HSE06's energy and levels on r²SCAN+rVV10's orbitals, without self-consistency. r²SCAN+rVV10's bare surface energies, as means over Wulff shapes, against 17 measured on oxides, nearly all by calorimetry on powders: 28% off on average (our mark is 25%), and 7 are too large in size; the changes between them are 79% off (mark 50%), and 37 of 49 go the right way. This missed our marks. The measurements disagree too: monoclinic ZrO2 has 3.45 J/m² by its heat of solution (Radha et al., 2009), and 1.93 by that of adsorbing water (Drazin and Castro, 2015). r²SCAN+rVV10's shifts of the outer atoms, against 18 from diffraction on TiO2, Al2O3, MgO and ZnO: 64% off on average (our mark is 40%), and 12 are too large in size; 16 of 18 have the right sign. This missed our marks. A search with twice the effort, from another seed, found a lower form, by over 0.02 J/m², in 0 of 40 bare films that keep their phase. The largest gain was 0.00 J/m², or 0% of their mean surface energy. The records give the forms so found, but a film with no such start may have missed as much."], "members": [{"member": "at its crystal's own lattice", "r²SCAN+rVV10": 823.3, "r²SCAN": 716.2, "PBEsol": 689.4, "LDA": 808.1, "one-shot HSE06": 654.4, "HSE06": 652.7}, {"member": "with its lattice free", "note": "It has left its phase, as it was cut.", "r²SCAN+rVV10": 576.6, "r²SCAN": 479.3, "PBEsol": 448.5, "LDA": 545.3, "one-shot HSE06": 413.0, "HSE06": 412.1}], "agreement": {"margin": 4.0, "all methods": {"on_each_member's_sign": {"agree": 2, "disagree": 0}, "on_each_pair's_order": {"agree": 1, "disagree": 0}}, "r²SCAN against r²SCAN+rVV10": {"on_each_member's_sign": {"agree": 2, "disagree": 0}, "on_each_pair's_order": {"agree": 1, "disagree": 0}, "mean_difference": -102.0, "mean_absolute_difference_as_percent_of_the_mean_size": 14.6, "mean_absolute_difference_in_changes_between_members_as_percent_of_their_mean_size": 4.0}, "PBEsol against r²SCAN+rVV10": {"on_each_member's_sign": {"agree": 2, "disagree": 0}, "on_each_pair's_order": {"agree": 1, "disagree": 0}, "mean_difference": -131.0, "mean_absolute_difference_as_percent_of_the_mean_size": 18.7, "mean_absolute_difference_in_changes_between_members_as_percent_of_their_mean_size": 2.4}, "LDA against r²SCAN+rVV10": {"on_each_member's_sign": {"agree": 2, "disagree": 0}, "on_each_pair's_order": {"agree": 1, "disagree": 0}, "mean_difference": -23.2, "mean_absolute_difference_as_percent_of_the_mean_size": 3.3, "mean_absolute_difference_in_changes_between_members_as_percent_of_their_mean_size": 6.5}, "one-shot HSE06 against r²SCAN+rVV10": {"on_each_member's_sign": {"agree": 2, "disagree": 0}, "on_each_pair's_order": {"agree": 1, "disagree": 0}, "mean_difference": -166.0, "mean_absolute_difference_as_percent_of_the_mean_size": 23.8, "mean_absolute_difference_in_changes_between_members_as_percent_of_their_mean_size": 2.1}, "HSE06 against r²SCAN+rVV10": {"on_each_member's_sign": {"agree": 2, "disagree": 0}, "on_each_pair's_order": {"agree": 1, "disagree": 0}, "mean_difference": -168.0, "mean_absolute_difference_as_percent_of_the_mean_size": 23.9, "mean_absolute_difference_in_changes_between_members_as_percent_of_their_mean_size": 2.5}}}, {"quantity": "the film's gap, in eV", "methods_and_checks": ["Single points, in VASP unless another code is named, on r²SCAN+rVV10 structures that the learned potential PET-MAD searched, at 0 K with static nuclei. One-shot HSE06 is HSE06's energy and levels on r²SCAN+rVV10's orbitals, without self-consistency. The crystals' ionisation energies in HSE06, one-shot or self-consistent, against 9 from photoemission on oxides and GaN: 7% off on average (our mark is 10%), and 3 are too large in size; the changes between them are 71% off (mark 50%), and 24 of 27 go the right way. This missed our marks. A search with twice the effort, from another seed, found a lower form, by over 0.02 J/m², in 0 of 40 bare films that keep their phase. The largest gain was 0.00 J/m², or 0% of their mean surface energy. The records give the forms so found, but a film with no such start may have missed as much. One-shot gaps are wider than self-consistent ones by 10% in TiO2, 32% in CeO2, and within 5% of them in our other compounds that had both."], "members": [{"member": "at its crystal's own lattice", "r²SCAN+rVV10": 4.19, "one-shot HSE06": 5.4, "HSE06": 5.27}, {"member": "with its lattice free", "note": "It has left its phase, as it was cut.", "r²SCAN+rVV10": 5.18, "one-shot HSE06": 6.49, "HSE06": 6.36}], "agreement": {"margin": 0.05, "all methods": {"on_each_member's_sign": {"agree": 2, "disagree": 0}, "on_each_pair's_order": {"agree": 1, "disagree": 0}}, "one-shot HSE06 against r²SCAN+rVV10": {"on_each_member's_sign": {"agree": 2, "disagree": 0}, "on_each_pair's_order": {"agree": 1, "disagree": 0}, "mean_difference": 1.26, "mean_absolute_difference_as_percent_of_the_mean_size": 26.9, "mean_absolute_difference_in_changes_between_members_as_percent_of_their_mean_size": 10.1}, "HSE06 against r²SCAN+rVV10": {"on_each_member's_sign": {"agree": 2, "disagree": 0}, "on_each_pair's_order": {"agree": 1, "disagree": 0}, "mean_difference": 1.13, "mean_absolute_difference_as_percent_of_the_mean_size": 24.1, "mean_absolute_difference_in_changes_between_members_as_percent_of_their_mean_size": 10.1}}}]}